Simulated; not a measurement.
{"formula": "SrCu3O4", "space_group": "Pm-3n", "property": "relaxed structure and formation energy", "method": {"name": "r²SCAN", "program": "dft", "known_error": "On oxides and halides in our tests, it missed measured formation enthalpies by 0.07 eV per atom and volumes by 1% on average. Its competing phases and elements may have used any of our builds. Put on one zero, their energies agreed within 0.13 meV per atom in nine of ten, but about one magnetic run in fifty ended in another state."}, "notes": ["A learned potential took the relaxation's first steps, and DFT finished it. No distortion of lower symmetry was looked for, except any that an order of spins or orbitals brings, so the crystal may be unstable against one.", "The hull is built from a list of measured and predicted phases of these elements, in the same method. Most of those were relaxed by a learned potential and then loosely by DFT, which in a few left the potential's cell as it was.", "In our tests the cohesive energies of 22 transition metals missed by 0.4 eV per atom on average, and a compound carries its elements' errors in proportion.", "The formation energy is relative to fcc Sr (ferromagnetic in r²SCAN, unlike the real metal; the moments lower that metal by about 8 meV per Sr atom), fcc Cu and O₂ molecules.", "Its gap is called direct or indirect in the zone of the magnetic cell, which is twice as large as the crystal's primitive cell and folds its bands.", "r²SCAN can choose the wrong magnetic order, or give one to a crystal that really has none."], "caution": "Some of these results are doubtful; see the notes after them.", "structure": {"cell": {"a": 5.669}, "sites": [["Sr", "2a", 0, 0, 0], ["Cu", "6c", 0.25, 0, 0.5], ["O", "8e", 0.25, 0.25, 0.25]], "relaxed_in": "r²SCAN", "before_relaxation": {"source": "a calculated one from the Alexandria database", "space_group": "Pm-3n", "cell": {"a": 5.726}, "sites": [["Sr", "2a", 0, 0, 0], ["Cu", "6c", 0.25, 0, 0.5], ["O", "8e", 0.25, 0.25, 0.25]]}}, "values": {"formation_energy_eV_per_atom": -1.287, "energy_above_hull_meV_per_atom": 69, "cohesive_energy_eV_per_atom": 4.39, "band_gap_eV": 0.18, "gap_is_direct": false, "least_direct_gap_eV": 0.55, "density_g_per_cm3": 6.24, "volume_Å3_per_atom": 11.39, "magnetic_order": "antiferromagnetic", "kind_of_order_is_decided_in_this_method": true, "net_moment_μB_per_formula_unit": 0.0, "dimensions_of_bonding": 3, "is_polar": false, "nearest_neighbours_Å": {"Cu–O": 2.0, "Sr–O": 2.45}, "neighbours": {"Sr": "8 O at 2.45 Å [SrO₈ cube]", "Cu": "4 O at 2.00 Å and 2 Cu at 2.83 Å [CuO₄ square]", "O": "3 Cu at 2.00 Å and 2 Sr at 2.45 Å"}, "shortest_distances_of_other_pairs_Å": {"Sr–Cu": 3.17}, "lowest_mixture_of_other_formulas": [{"formula": "CuO", "space_group": "C2/c", "share_of_atoms": 0.5, "formation_energy_eV_per_atom": -0.771, "structure_is_from": "the Materials Project"}, {"formula": "SrCuO2", "space_group": "Cmcm", "share_of_atoms": 0.5, "formation_energy_eV_per_atom": -1.941, "structure_is_from": "the Materials Project"}], "energy_above_that_mixture_meV_per_atom": 69}, "notes_on_the_results": {"notes": ["Through its 8 O, Sr shares edges with 12 Cu, and corners with 8 Sr. Through its 4 O, Cu shares edges with 4 Sr, and corners with 8 Cu (Cu–O–Cu 120°).", "Another structure of this formula, one built by analogy in space group Cmmm, lies 42 meV per atom below the crystal. That structure has a formation energy of −1.328 eV per atom and 13.3 Å³ per atom, and is listed with 8 atoms in its primitive cell. On its own mesh of k-points, that structure's gap is 0.5 eV in r²SCAN (a full calculation may find another magnetic order, and a gap that differs by about 1 eV).", "In its magnetic order, a distortion strains the crystal by up to 0.3% and shifts atoms by up to 0.02 Å, which is averaged out in the structure that is given.", "Without a U, the gap in r²SCAN of a compound with moments on an open d shell can be several times too narrow."]}, "run_times": {"relaxation_and_ground_state": ["The learned potential PET-MAD, first guess at the structure, which DFT may not use (16 atoms): 11 s on 4 vCPUs (AMD EPYC).", "r²SCAN single point, 11 runs (16 atoms): from 8 s (5×5×5 k-mesh, light settings) to 30 s (500 k-points, spin-polarised) on 4 vCPUs (AMD EPYC), summing to 3.4 min.", "r²SCAN single point, 6 runs (32 atoms, spin-polarised): from 9 s (54 k-points, light settings) to 21 s (128 k-points) on 16 vCPUs (AMD EPYC), summing to 75 s.", "r²SCAN relaxation, 2 runs (spin-polarised, 5 steps): 9 s (16 atoms, 256 k-points) and 18 s (32 atoms, 48 k-points) on 16 vCPUs (AMD EPYC).", "r²SCAN single point with band energies, 3 runs (32 atoms, 128 k-points, spin-polarised): from 22 s (bands at 10 k-points) to 55 s (bands at 69 k-points) on 16 vCPUs (AMD EPYC), summing to 1.9 min.", "Together these used 72 vCPU-minutes."]}}